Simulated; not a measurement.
{"formula": "K2Ag(CO3)2", "space_group": "C2/m", "property": "a calculation that gave no result", "of": {"calculation": "magnetocrystalline anisotropy", "settings": {"functional": "r2SCAN", "self-consistent": false}}, "method": {"name": "magnetocrystalline anisotropy, for the crystal as relaxed in r²SCAN", "program": "dft"}, "notes": ["The remaining notes are on the crystal's structure and ground state.", "r²SCAN can choose the wrong magnetic order, or give one to a crystal that really has none."], "caution": "The crystal's structure or ground state is in some doubt; see the notes after the results.", "structure": {"cell": {"a": 10.773, "b": 5.101, "c": 6.293, "beta": 114.6}, "sites": [["K", "4i", 0.1909, 0, 0.6905], ["Ag", "2a", 0, 0, 0], ["C", "4i", 0.4885, 0, 0.2296], ["O", "4i", 0.3611, 0, 0.1489], ["O", "8j", 0.061, 0.2846, 0.2764]], "relaxed_in": "r²SCAN", "starting_structure": "a calculated one from the Alexandria database"}, "ground_state": {"method": "r²SCAN", "program": "dft", "energy_above_hull_meV_per_atom": 0, "magnetic_order": "antiferromagnetic"}, "notes_on_the_results": {"notes": ["The anisotropy is not settled, since second variation couldn't be solved, and self-consistent runs alone aren't made for an order of so low a symmetry. The finest k-mesh has 60 points, with a smearing of 0.05 eV.", "The remaining notes are on the crystal's structure and ground state.", "In r²SCAN, a gap as narrow as this crystal's is often half the real one, or less."]}, "run_times": {"this_calculation": ["r²SCAN single point with force-theorem magnetic anisotropy, stopped by an error (22 atoms, 60 k-points, spin-polarised): 60 s on 16 vCPUs (Intel Xeon).", "r²SCAN single point (22 atoms, 60 k-points, spin-polarised): 18 s on 16 vCPUs (AMD EPYC).", "pymatgen, Ewald sums of magnetic dipoles: 1 s on 4 vCPUs (Intel Xeon).", "Together these used 21 vCPU-minutes."]}}